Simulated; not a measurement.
{"formula": "Li2BeB2O5", "space_group": "C2/c", "property": "electric field gradients and quadrupole couplings", "method": {"name": "r²SCAN", "program": "dft", "known_error": "In our tests on 74 crystals, 83 quadrupole couplings of various elements lay typically 10% from the measured ones, and within 25% four times in five, though small ones can be far off."}, "notes": ["The gradients are for atoms at rest. Vzz is the tensor's principal value of largest size. A coupling is the size of eQVzz/h, for the isotope's tabulated quadrupole moment Q (Stone, IAEA, INDC(NDS)-0833, 2021). A site's number counts its element's sites in the structure's order.", "The remaining notes are on the crystal's structure and ground state.", "The gap in r²SCAN is typically 20 to 30% too narrow, by our tests."], "caution": "Some of these results are doubtful; see the notes after them.", "values": {"sites": {"Li": {"Vzz_1e21_V_per_m2": -0.22, "asymmetry": 0.75, "isotope": "7Li", "quadrupole_coupling_size_MHz": 0.212, "highest_NQR_line_MHz": 0.116}, "Be": {"Vzz_1e21_V_per_m2": 0.093, "asymmetry": 0.89, "isotope": "9Be", "quadrupole_coupling_size_MHz": 0.119, "highest_NQR_line_MHz": 0.067}, "B": {"Vzz_1e21_V_per_m2": 2.71, "asymmetry": 0.45, "Vzz_axis": "at 89° to its shortest bond (to O)", "isotope": "11B", "quadrupole_coupling_size_MHz": 2.66, "highest_NQR_line_MHz": 1.37}, "O1": {"Vzz_1e21_V_per_m2": 7.89, "asymmetry": 0.46, "isotope": "17O", "quadrupole_coupling_size_MHz": 4.88, "highest_NQR_line_MHz": 1.41}, "O2": {"Vzz_1e21_V_per_m2": -6.64, "asymmetry": 0.88, "isotope": "17O", "quadrupole_coupling_size_MHz": 4.11, "highest_NQR_line_MHz": 1.11}, "O3": {"Vzz_1e21_V_per_m2": 5.32, "asymmetry": 0.96, "isotope": "17O", "quadrupole_coupling_size_MHz": 3.3, "highest_NQR_line_MHz": 0.878}}}, "structure": {"cell": {"a": 5.38, "b": 8.301, "c": 7.955, "beta": 96.84}, "sites": [["Li", "8f", -0.0016, 0.2237, 0.0687], ["Be", "4e", 0, 0.7626, 0.25], ["B", "8f", 0.1869, 0.4865, 0.1679], ["O", "4e", 0, 0.4116, 0.25], ["O", "8f", 0.1515, 0.1186, 0.891], ["O", "8f", 0.1857, 0.3511, 0.65]], "relaxed_in": "r²SCAN", "starting_structure": "a calculated one from the Open Quantum Materials Database"}, "ground_state": {"method": "r²SCAN", "program": "dft", "energy_above_hull_meV_per_atom": 33, "magnetic_order": "none"}, "notes_on_the_results": {"notes": ["By Löwdin's projections, B's p orbital along the axis of Vzz holds 0.52 electrons, and the two across it 0.63 each on average. These counts move charge from anions to cations, so they compare only between sites with like neighbours, and to about 0.03 electron. In our tests an imbalance of under 0.2 electron followed the gradient poorly.", "Where the asymmetry is near 1, Vzz's sign and axis say little."]}, "run_times": {"this_property": ["r²SCAN single point with electric field gradients (20 atoms, 240 k-points): 7 s on 16 vCPUs (Intel Xeon).", "r²SCAN single point (20 atoms, 240 k-points): 9 s on 16 vCPUs (Intel Xeon).", "Together these used 4.3 vCPU-minutes."]}}